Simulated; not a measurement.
{"fragment": "MoCp(CO)", "formula": "MoC6H5O", "abbreviations": {"Cp": "cyclopentadienyl, C5H5"}, "face": "Mo(321)", "about": "Part of a network of reactions for the thermal atomic layer deposition of Mo on itself. The slab was cut from the crystal at rev-vdW-DF2's lattice (a = 3.149 Å), and is 8.2 Å thick, with its lowest 45% of atoms held. It has narrow (110) terraces, between close-packed steps. In rev-vdW-DF2's tests of this slab with Cl, CO and an adatom, a finer k-mesh than the energies' moved an energy of adsorption by up to 0.02 eV (0.9%), a wider cell (where the site was the same) by 0.010 eV (0.5%), and more held layers by 0.007 eV (0.4%), where the percentages are of those energies' mean size.", "method": "Plane-wave PAW DFT. rev-vdW-DF2 made the structures and vibrations, from starts that learned potentials proposed, and r²SCAN+rVV10, optB88-vdW and RPBE are single points on those structures. optB88-vdW is close kin to rev-vdW-DF2, so their agreement shows little, and RPBE has no dispersion, so it binds large fragments too weakly. A star marks what is adsorbed. Each fragment is alone in its cell on a clean face, where a film that grows is crowded and rough. Energies are electronic, with no zero-point energy unless they say so. The slab is Mo66, with its lowest 30 atoms held, in a cell of 1.11 nm² by 25 Å, with a dipole correction. Its k-mesh is 2×2 shifted for structures and 3×3 for energies, which are extrapolated from a Gaussian smearing of 0.2 eV. Each energy had a search for lower electronic states. rev-vdW-DF2's also tested for a magnet, and the other methods have spin only where it found one. Free molecules and solids were relaxed in rev-vdW-DF2 too, in cells and meshes of their own, and each method has one cutoff for them and the slab. Atoms count as bonded within 1.22 times the sum of their covalent radii plus 0.1 Å, and hollows of different stacking aren't told apart. Wavenumbers are with the slab held still, so by the reduced mass the stretch of a bond to one of its atoms is too low, by up to about half where that atom is much the lighter.", "search": "The learned potential PET-MAD relaxed 112 starts, which were made by docking it at random sites. It then tried 96 changes to the lowest. Another learned potential relaxed 144 more starts. DFT relaxed 4 of the proposed structures.", "known_errors": ["Against 9 binding energies of H, O and small molecules on Ru, Rh and Ir, derived from measurements, the mean absolute error was 0.33 eV (29% of the mean size) in rev-vdW-DF2, 0.49 (43%) in r²SCAN+rVV10, 0.33 (29%) in optB88-vdW and 0.29 (25%) in RPBE. In rev-vdW-DF2, all of them were too strong. RPBE's error is mostly that of NH₃ and two alkanes, which it binds too weakly or not at all. In rev-vdW-DF2, 7 differences between them of over 0.2 eV (0.61 on average) were 25% off, and 100% had the right sign. So rev-vdW-DF2 missed our pass mark (0.2 eV and 25%, with differences under 50% off and 85% right in sign). Trends between faces are barely tested. No measured case had a halogen, a precursor or a large ligand, or was on Mo or a compound.", "In all 26 whole reactions that were checked against tabulated enthalpies (of metal halides, carbonyls and RuO₄), all four methods put the way from the gaseous precursor to the film too far uphill, by a mean 1.6 to 1.9 eV a molecule (47% to 57% of the mean size). Their spread doesn't show this error, and how it's shared among the steps is unknown.", "A random 75 early fragments were searched again, about three times as hard and from another seed. In rev-vdW-DF2 that found a state over 0.1 eV lower (3% of a mean formation energy) in 6 of them, by at most 0.8 eV. The larger ones among them had had about 50 to 65 starts on PET-MAD, where later ones have 112."], "first_starts_that_became_something_else_on_PET-MAD": {"MoH(cyclo[CCHCHCHCH])(CO)*": 10, "Mo(Cp)* + CO*": 4, "Mo(cyclo[CCHCHCHCH])(CO)* + H*": 1, "MoH2(cyclo[CCCHCHCH])(CO)*": 1}, "formation_energy_eV": {"reaction": "Mo(solid) + 6 CH4(g) + H2O(g) → MoCp(CO)* + 10.5 H2(g)", "rev-vdW-DF2": 3.83, "r²SCAN+rVV10": 4.4, "optB88-vdW": 3.86, "RPBE": 6.02, "range": "2.19 eV, 48% of their mean size (0.57 eV without RPBE)", "signs": "agree"}, "in_rev-vdW-DF2": {"bonded": "Mo to 6 Mo; C to 4 Mo; O to 3 Mo", "bonds_to_the_slab_Å": {"Mo1–Mo(s)": [2.66, 2.72, 2.73, 3.0, 3.02, 3.09], "C12–Mo(s)": [2.18, 2.33, 2.33, 2.36], "O13–Mo(s)": [2.16, 2.29, 2.4]}, "own_bonds_Å": {"Mo1–C2": 2.38, "Mo1–C4": 2.38, "C2–C4": 1.42, "Mo1–C6": 2.34, "C4–C6": 1.43, "Mo1–C8": 2.33, "C6–C8": 1.42, "Mo1–C10": 2.35, "C2–C10": 1.43, "C8–C10": 1.43, "Mo1–C12": 2.11, "C12–O13": 1.42}, "bader_charge_e": -1.24, "bader_charges_e": {"Mo1": 0.66, "C2": -0.12, "C4": -0.14, "C6": -0.13, "C8": -0.13, "C10": -0.16, "C12": -0.44, "O13": -1.07}, "work_function_eV": {"clean": 4.45, "with_it": 4.1}, "d_band_centre_of_the_bonded_atoms_when_clean_eV": -0.2, "largest_move_of_a_slab_atom_Å": 0.16, "wavenumbers_cm-1": "46 62 68 136 154 161 202 308 327 335 337 370 432 470 580 585 771 784 792 814 817 825 864 867 989 993 1042 1047 1101 1239 1340 1346 1403 1406 3093 3129 3137 3142 3151", "poses_and_their_eV_above_it_on_the_structures_mesh": [["Mo to 6 Mo; C to 4 Mo; O to 3 Mo", 0.0], ["Mo to 6 Mo; C to 1 Mo; C to 3 Mo; O to 1 Mo", 0.41], ["Mo to 6 Mo; C to 3 Mo (×3); H to 1 Mo (×2); C to 1 Mo (×2); O to 2 Mo", 0.41], ["Mo to 6 Mo; C to 2 Mo; H to 1 Mo (×2); C to 3 Mo; C to 1 Mo (×2); C to 4 Mo; O to 3 Mo", 1.07]], "structure_Å": "Mo1 0.00 0.00 0.93; C2 1.29 -1.06 2.63; H3 2.03 -1.81 2.39; C4 1.52 0.34 2.72; H5 2.48 0.84 2.59; C6 0.28 0.98 3.04; H7 0.13 2.05 3.16; C8 -0.72 -0.03 3.15; H9 -1.77 0.13 3.38; C10 -0.10 -1.29 2.89; H11 -0.58 -2.27 2.96; C12 -1.50 1.36 0.34; O13 -2.82 1.45 0.85; Mo(s) 1.17 -1.63 -1.42; Mo(s) -0.87 0.19 -1.58; Mo(s) 0.02 2.61 -0.61; Mo(s) 2.08 0.78 -0.66; Mo(s) -2.80 -0.55 0.01; Mo(s) -0.86 -2.42 0.04; Mo(s) -2.84 2.12 -1.45; Mo(s) -4.94 1.38 0.01"}, "run_times": ["a search for a fragment's poses with the learned potential PET-MAD (79 atoms): 781 s on 16 vCPUs (Intel Xeon).", "relaxations with a learned potential, and not DFT (79 atoms): 41 s on one shared H100.", "rev-vdW-DF2 relaxation of a slab, 5 runs (66 to 79 atoms): 29 to 393 s each on 16 vCPUs (AMD EPYC, Intel Xeon).", "rev-vdW-DF2 single point on a slab, with a search for lower electronic states, 3 runs (66 to 79 atoms): 16 to 474 s each on 16 vCPUs (AMD EPYC, Intel Xeon).", "r²SCAN+rVV10 single point on a slab, with a search for lower electronic states, 2 runs (66 to 79 atoms): 117 to 189 s each on 16 vCPUs (AMD EPYC).", "optB88-vdW single point on a slab, with a search for lower electronic states, 2 runs (66 to 79 atoms): 36 to 71 s each on 16 vCPUs (AMD EPYC).", "RPBE single point on a slab, with a search for lower electronic states, 2 runs (66 to 79 atoms): 34 to 68 s each on 16 vCPUs (AMD EPYC, Intel Xeon).", "rev-vdW-DF2 force constants of an adsorbate by finite differences in the DFT code, 3 runs (79 atoms): 409 to 1,094 s each on 16 vCPUs (AMD EPYC, Intel Xeon)."]}